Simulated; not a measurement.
{"material": "amorphous SiO₂/largely crystalline HfO₂ with an oxide layer of 50% Al and 50% Ti, at 3.6×10¹⁴ cations/cm²", "family": "thinner and thicker dipole layers between amorphous silica and largely crystalline hafnia", "design": {"dopant": "Al", "codopant": "Ti", "share": 50, "cations": 4}, "added_cations_1e14_per_cm2": {"Al": 1.81, "Ti": 1.81}, "method": "Learned potentials made this structure. NEP89 quenched the two films, and PET-MAD relaxed them, and then, with every mass set to 25 u, melted the middle of the stack at 5000 K, held it at 3200 K for 4.5 ps, cooled it to 1400 K in 9 ps and then to 100 K, and relaxed it. r²SCAN at 500 eV (PAW, Γ point, dipole correction) then relaxed it for up to 12 steps, towards 0.12 eV/Å. Atoms tagged 0 stayed where the potentials put them, and those tagged 2 moved as one body. The undoped stacks' and crystalline oxides' values were calculated beforehand in the DFT code, with the same PAW files. A threshold shift is the vacuum step of a blank, which is the same stack with a layer of HfO₂, less this stack's. The blank's layer has as many cations as this one. What HSE06 adds to the blank is taken from a blank with eight. No cell was tested for whether bonds still join the silica to the hafnia.", "check_against_measurements": "At this dose the method failed its check. With La, Al and Y, mean shifts from the blank were 0.165 V off, where predicting no shift gives 0.166, though the three came out in the measured order. From the stack with no layer, which wasn't the check's zero, they were 0.05 V off. The measured values were interpolated or scaled from other doses, and the other elements and quantities are unchecked at this one. Measured with Al alone, in other stacks: +40 mV for each 10¹⁴/cm² (Suarez-Segovia et al., IEEE Electron Device Letters), and +0.12 V for 0.56 nm of its oxide (Zheng et al., IEEE Transactions on Electron Devices, 2022). Measured with Ti alone, in other stacks: about +0.25 V for 1 nm of its oxide (Maeng et al., Applied Physics Letters 96, 082905, 2010).", "limits": "There is no silicon channel, gate metal or fixed charge, and the layer was put at the interface by hand. The potentials have no explicit long-range electrostatics. PET-MAD's energies favour large dipoles more than r²SCAN's do, so it probably exaggerates differences between layers. The slab's free faces can set its gap. The melt's height is fixed by an assumed volume for each oxide, which the added thickness mostly repeats.", "note": "This is one small glass. Its step scatters from glass to glass by 0.6 to 1.2 V, depending on the layer, so only the mean of many is a prediction. A state's shares are as the DFT code divides it among the atoms, and another division would give other shares.", "zero_of_the_shifts": "The blank only adds HfO₂ to HfO₂, which should shift nothing, yet its vacuum step lies 0.21 ± 0.05 V from that of the stack with no layer, for an unknown cause. So the zero of these shifts is unsure by about that much, and those from the blank were mostly more negative than the measured ones.", "threshold_shift_of_all_cells_V": {"mean": 0.027, "standard_error": 0.071, "cells": 127, "mean_from_the_stack_with_no_layer": 0.244}, "r2SCAN": {"vacuum_step_hafnia_less_silica_eV": -1.845, "slab_gap_eV": 3.303, "highest_filled_state_shares": {"O": 0.95, "Si": 0.0, "Hf": 0.04, "Al": 0.0, "Ti": 0.0}, "lowest_empty_state_shares": {"O": 0.18, "Si": 0.0, "Hf": 0.04, "Al": 0.0, "Ti": 0.77}, "threshold_shift_V": -0.008, "largest_force_left_eV_per_angstrom": 0.084, "dopants": {"Al": {"effective_coordination_number": 3.94, "oxygen_bond_angstrom": 1.755, "share_of_its_oxygens_on_Si": 0.75, "share_of_its_oxygens_on_Hf": 0.38}, "Ti": {"effective_coordination_number": 4.48, "oxygen_bond_angstrom": 1.891, "share_of_its_oxygens_on_Si": 0.5, "share_of_its_oxygens_on_Hf": 0.7}}, "Si_O_Si_bridges": 39, "oxygens_on_one_Si": 18, "O_O_bonds": 0}, "structure_from_the_learned_potentials": {"cell_angstrom": [10.5, 10.5, 28.0], "elements": "O O O O Si O Si O O O O O Si O O Si Si Si O Si Si O O O Si O Si O O Si O O O Si O O O O O Si Si O O Si O O O O O Si Si O O O O O O Si Si O Si O O O Si Si O O Si O O Si O O Hf Hf O O O O O O O O O Hf Hf O Hf O Hf Hf Hf Hf O O Hf O Hf O O O O O O O O Hf Hf O Hf Hf Hf O O O Hf O O O O O O Hf O Hf O O O O O O Hf Hf O O O Hf O O O O Hf Hf Al O O O Al O Ti O O O Ti", "tags": "10110000110111101011100100001110110111110001000101110100000011100101001011211212112221121211122221221211121222221122222121121111121221211112221211111111111", "positions_angstrom": [[2.549, 7.616, 10.531], [8.443, 6.073, 7.964], [5.787, 4.57, 12.07], [4.349, 1.123, 13.082], [9.724, 2.888, 8.445], [2.887, 0.908, 8.149], [4.263, 3.494, 7.117], [10.034, 6.24, 5.954], [0.781, 9.423, 10.187], [9.797, 4.451, 15.038], [4.219, 4.968, 6.45], [9.479, 6.283, 10.592], [3.281, 1.907, 9.429], [4.95, 6.56, 10.49], [0.744, 4.317, 11.92], [7.697, 0.242, 5.975], [7.584, 1.413, 13.663], [8.454, 5.959, 6.33], [6.703, 2.493, 10.642], [2.152, 3.888, 11.333], [5.305, 6.168, 12.003], [3.634, 6.554, 8.312], [2.22, 6.694, 6.148], [8.127, 1.093, 12.141], [1.938, 1.7, 7.063], [7.77, 4.581, 5.74], [6.352, 8.117, 6.234], [4.83, 7.526, 6.09], [7.384, 4.854, 9.873], [4.201, 0.201, 11.74], [8.405, 4.057, 12.124], [3.028, 2.708, 6.361], [8.905, 8.715, 9.065], [8.832, 5.47, 9.386], [8.655, 2.882, 7.258], [9.077, 1.887, 9.633], [6.47, 7.095, 12.622], [3.164, 3.599, 12.584], [2.134, 2.512, 10.419], [7.823, 1.292, 10.533], [7.491, 9.409, 8.618], [9.236, 10.458, 5.531], [0.541, 7.594, 8.049], [1.764, 8.784, 11.289], [6.641, 9.567, 5.502], [3.904, 3.24, 8.71], [10.012, 4.357, 9.08], [7.2, 10.377, 9.951], [6.643, 8.289, 7.817], [3.436, 6.424, 9.901], [7.106, 3.965, 11.201], [0.348, 9.996, 16.573], [7.672, 0.173, 7.609], [2.679, 10.423, 15.044], [0.144, 10.117, 7.816], [0.609, 8.67, 5.647], [5.844, 3.1, 6.946], [0.024, 8.908, 8.896], [0.727, 7.261, 6.448], [7.322, 1.73, 5.422], [9.808, 8.063, 13.111], [8.749, 1.717, 14.697], [2.762, 5.054, 10.373], [1.306, 0.767, 5.891], [0.179, 10.134, 6.186], [2.189, 1.255, 15.802], [0.671, 2.4, 7.864], [7.207, 6.244, 15.668], [3.73, 6.478, 6.714], [7.495, 7.1, 5.688], [4.265, 1.022, 10.36], [7.357, 3.101, 6.329], [5.972, 3.529, 17.351], [2.551, 3.718, 17.891], [7.564, 7.036, 22.149], [0.657, 3.568, 18.434], [4.55, 7.164, 16.723], [8.712, 1.787, 22.577], [1.989, 8.423, 17.845], [9.038, 3.538, 20.764], [7.532, 5.54, 18.263], [10.097, 8.833, 18.994], [3.462, 5.283, 22.575], [1.064, 3.534, 20.572], [1.025, 8.786, 22.53], [4.095, 2.513, 17.541], [0.966, 10.31, 18.428], [8.713, 8.785, 22.578], [4.601, 3.375, 13.843], [6.313, 3.539, 20.565], [3.637, 7.395, 18.488], [9.087, 6.196, 15.202], [8.711, 7.28, 18.536], [7.564, 3.537, 22.151], [3.468, 8.79, 22.574], [6.272, 8.788, 22.519], [4.904, 8.789, 21.044], [6.764, 10.498, 14.083], [10.156, 8.787, 21.055], [3.467, 1.787, 22.573], [8.493, 8.844, 12.61], [3.783, 3.537, 20.756], [5.451, 9.633, 11.78], [4.674, 5.64, 18.783], [5.354, 0.452, 16.691], [3.788, 7.037, 20.764], [9.497, 6.434, 13.168], [4.903, 1.789, 21.044], [7.567, 0.035, 22.151], [1.023, 1.788, 22.532], [10.155, 1.788, 21.056], [2.317, 3.535, 22.154], [6.317, 10.398, 18.399], [9.944, 8.188, 14.739], [9.036, 7.04, 20.759], [6.267, 5.288, 22.521], [2.317, 7.037, 22.155], [6.314, 7.035, 20.563], [1.066, 7.04, 20.57], [4.992, 8.651, 14.331], [3.787, 0.04, 20.757], [9.938, 7.036, 16.914], [2.81, 9.868, 11.855], [2.322, 0.036, 22.156], [2.485, 1.03, 17.431], [7.676, 3.358, 18.514], [4.88, 1.549, 19.003], [0.149, 1.672, 18.942], [9.321, 3.253, 17.314], [1.02, 5.291, 22.523], [3.985, 6.295, 12.914], [8.71, 5.29, 22.574], [4.901, 5.286, 21.046], [3.911, 6.968, 14.768], [6.271, 1.79, 22.518], [4.766, 8.89, 18.948], [10.213, 5.222, 18.996], [5.861, 5.563, 17.006], [7.445, 8.707, 18.157], [9.04, 0.037, 20.765], [1.066, 0.036, 20.575], [6.315, 0.036, 20.564], [4.726, 0.073, 14.85], [10.151, 5.29, 21.05], [9.756, 2.8, 15.565], [0.759, 8.319, 12.467], [0.908, 2.176, 15.643], [6.405, 2.546, 13.868], [9.757, 5.158, 11.941], [2.074, 7.412, 15.244], [0.77, 8.28, 16.222], [4.655, 4.962, 15.206], [3.642, 2.225, 15.452], [7.57, 1.434, 18.529], [6.64, 8.905, 12.912]]}, "structure_after_r2SCAN": {"cell_angstrom": [10.5, 10.5, 28.0], "elements": "O O O O Si O Si O O O O O Si O O Si Si Si O Si Si O O O Si O Si O O Si O O O Si O O O O O Si Si O O Si O O O O O Si Si O O O O O O Si Si O Si O O O Si Si O O Si O O Si O O Hf Hf O O O O O O O O O Hf Hf O Hf O Hf Hf Hf Hf O O Hf O Hf O O O O O O O O Hf Hf O Hf Hf Hf O O O Hf O O O O O O Hf O Hf O O O O O O Hf Hf O O O Hf O O O O Hf Hf Al O O O Al O Ti O O O Ti", "tags": "10110000110111101011100100001110110111110001000101110100000011100101001011211212112221121211122221221211121222221122222121121111121221211112221211111111111", "positions_angstrom": [[2.65, 7.563, 10.537], [8.443, 6.073, 7.964], [5.898, 4.437, 12.064], [4.573, 1.012, 13.036], [9.724, 2.888, 8.445], [2.887, 0.908, 8.149], [4.263, 3.494, 7.117], [10.034, 6.24, 5.954], [0.824, 9.353, 10.192], [10.147, 4.163, 15.028], [4.219, 4.968, 6.45], [9.512, 6.257, 10.595], [3.353, 1.864, 9.426], [5.036, 6.44, 10.449], [0.861, 4.229, 11.925], [7.697, 0.242, 5.975], [7.854, 1.255, 13.633], [8.454, 5.959, 6.33], [6.799, 2.4, 10.687], [2.282, 3.806, 11.372], [5.438, 6.041, 11.946], [3.634, 6.554, 8.312], [2.22, 6.694, 6.148], [8.353, 0.99, 12.095], [1.938, 1.7, 7.063], [7.77, 4.581, 5.74], [6.352, 8.117, 6.234], [4.83, 7.526, 6.09], [7.426, 4.796, 9.872], [4.354, 0.106, 11.688], [8.537, 3.978, 12.08], [3.028, 2.708, 6.361], [8.908, 8.714, 9.067], [8.844, 5.471, 9.38], [8.655, 2.882, 7.258], [9.137, 1.849, 9.611], [6.669, 6.94, 12.481], [3.308, 3.506, 12.612], [2.239, 2.431, 10.462], [7.927, 1.224, 10.528], [7.491, 9.409, 8.618], [9.236, 10.458, 5.531], [0.541, 7.594, 8.049], [1.867, 8.744, 11.263], [6.641, 9.567, 5.502], [3.904, 3.24, 8.71], [10.012, 4.357, 9.08], [7.226, 10.345, 9.965], [6.643, 8.289, 7.817], [3.504, 6.358, 9.898], [7.222, 3.879, 11.19], [0.762, 9.665, 16.608], [7.672, 0.173, 7.609], [3.033, 10.142, 14.993], [0.144, 10.117, 7.816], [0.609, 8.67, 5.647], [5.844, 3.1, 6.946], [0.024, 8.908, 8.896], [0.727, 7.261, 6.448], [7.322, 1.73, 5.422], [10.035, 7.909, 13.183], [9.047, 1.502, 14.661], [2.856, 4.99, 10.41], [1.306, 0.767, 5.891], [0.179, 10.134, 6.186], [2.566, 0.955, 15.795], [0.671, 2.4, 7.864], [7.57, 5.92, 15.636], [3.73, 6.478, 6.714], [7.495, 7.1, 5.688], [4.382, 0.959, 10.312], [7.357, 3.101, 6.329], [6.42, 3.165, 17.321], [3.055, 3.323, 17.886], [8.129, 6.634, 22.143], [1.155, 3.157, 18.398], [4.963, 6.822, 16.75], [9.277, 1.384, 22.571], [2.464, 8.1, 17.864], [9.603, 3.135, 20.758], [7.983, 5.172, 18.22], [10.581, 8.429, 18.994], [4.026, 4.88, 22.569], [1.629, 3.131, 20.565], [1.59, 8.383, 22.524], [4.591, 2.1, 17.518], [1.458, 9.929, 18.426], [9.278, 8.382, 22.571], [4.835, 3.162, 13.76], [6.877, 3.136, 20.558], [4.091, 7.029, 18.522], [9.443, 5.904, 15.194], [9.146, 6.917, 18.57], [8.129, 3.134, 22.145], [4.032, 8.388, 22.568], [6.836, 8.385, 22.512], [5.468, 8.386, 21.038], [7.025, 10.344, 14.019], [10.72, 8.384, 21.049], [4.031, 1.384, 22.567], [8.7, 8.686, 12.733], [4.348, 3.134, 20.75], [5.563, 9.488, 11.798], [5.161, 5.273, 18.783], [5.73, 0.18, 16.668], [4.353, 6.635, 20.758], [9.739, 6.278, 13.178], [5.468, 1.386, 21.038], [8.132, -0.367, 22.144], [1.587, 1.386, 22.526], [10.72, 1.385, 21.05], [2.882, 3.133, 22.148], [6.771, 10.043, 18.36], [10.27, 7.939, 14.806], [9.601, 6.637, 20.753], [6.832, 4.885, 22.515], [2.882, 6.634, 22.149], [6.879, 6.633, 20.556], [1.631, 6.637, 20.564], [5.349, 8.434, 14.37], [4.352, -0.363, 20.751], [10.322, 6.666, 16.922], [2.924, 9.839, 11.787], [2.886, -0.366, 22.15], [2.912, 0.671, 17.404], [8.133, 3.008, 18.494], [5.361, 1.152, 19.003], [0.634, 1.287, 18.952], [9.767, 2.887, 17.313], [1.584, 4.888, 22.516], [4.181, 6.198, 12.925], [9.274, 4.887, 22.568], [5.465, 4.884, 21.04], [4.268, 6.719, 14.813], [6.836, 1.387, 22.512], [5.262, 8.504, 18.948], [10.748, 4.811, 18.989], [6.263, 5.196, 16.976], [7.911, 8.356, 18.143], [9.604, -0.366, 20.758], [1.63, -0.367, 20.569], [6.879, -0.367, 20.558], [5.071, -0.106, 14.804], [10.716, 4.887, 21.044], [10.124, 2.511, 15.551], [0.937, 8.249, 12.488], [1.271, 1.87, 15.685], [6.672, 2.375, 13.857], [9.884, 5.075, 11.874], [2.422, 7.086, 15.285], [1.119, 7.935, 16.256], [4.979, 4.703, 15.167], [3.999, 1.932, 15.437], [8.005, 1.078, 18.49], [6.827, 8.723, 12.87]]}, "run_times": ["melt and quench of 2 cells with the learned potential PET-MAD, 64 runs (155 atoms): 1,878 to 4,129 s each on 4 vCPUs (AMD EPYC, Intel Xeon).", "r²SCAN relaxation, 128 runs (155 atoms): 105 to 705 s each on 16 vCPUs (AMD EPYC, Intel Xeon).", "HSE06 single point, 4 runs (155 atoms): 358 to 824 s each on 16 vCPUs (AMD EPYC, Intel Xeon)."]}